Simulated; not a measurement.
{"material": "amorphous SiO₂/largely crystalline HfO₂ with an oxide layer of 75% P and 25% Li", "family": "dipole layers between amorphous silica and largely crystalline hafnia", "design": {"dopant": "Li", "codopant": "P", "share": 75}, "added_cations_1e14_per_cm2": {"Li": 1.81, "P": 5.44}, "method": "Learned potentials made this structure. NEP89 quenched the two films, and PET-MAD relaxed them, and then, with every mass set to 25 u, melted the middle of the stack at 5000 K, held it at 3200 K for 4.5 ps, cooled it to 1400 K in 9 ps and then to 100 K, and relaxed it. r²SCAN at 500 eV (PAW, Γ point, dipole correction) then relaxed it for up to 12 steps, towards 0.12 eV/Å. Atoms tagged 0 stayed where the potentials put them, and those tagged 2 moved as one body. The undoped stacks' and crystalline oxides' values were calculated beforehand in the DFT code, with the same PAW files. A threshold shift is the vacuum step of a blank, which is the same stack with a layer of HfO₂, less this stack's. In trials with P alone, no chain of bonds joined the silica to the hafnia in 3 of 16 cells. The shift of such a cell is that of two separate faces with the oxide between them, and not of a bonded gate stack.", "check_against_measurements": "This method missed its check: for six elements, differences between mean shifts were 0.32 V off, where 0.25 was allowed and predicting no change gives 0.44. That supports a large change's direction, and not its size. The other quantities are unchecked. No measured shift was compared for Li. No measured shift was compared for P.", "limits": "There is no silicon channel, gate metal or fixed charge, and the layer was put at the interface by hand. The potentials have no explicit long-range electrostatics. PET-MAD's energies favour large dipoles more than r²SCAN's do, so it probably exaggerates differences between layers. The slab's free faces can set its gap. The melt's height is fixed by an assumed volume for each oxide, which the added thickness mostly repeats.", "note": "This is one small glass. Its step scatters from glass to glass by 0.6 to 1.2 V, depending on the layer, so only the mean of many is a prediction. A state's shares are as the DFT code divides it among the atoms, and another division would give other shares.", "zero_of_the_shifts": "The blank only adds HfO₂ to HfO₂, which should shift nothing, yet its vacuum step lies 0.26 ± 0.05 V from that of the stack with no layer, for an unknown cause. So the zero of these shifts is unsure by about that much, and those from the blank were mostly more negative than the measured ones.", "threshold_shift_of_all_cells_V": {"mean": -0.681, "standard_error": 0.123, "cells": 127, "mean_from_the_stack_with_no_layer": -0.417}, "r2SCAN": {"vacuum_step_hafnia_less_silica_eV": -2.219, "slab_gap_eV": 4.178, "highest_filled_state_shares": {"Si": 0.01, "O": 0.95, "Hf": 0.02, "P": 0.03, "Li": 0.0}, "lowest_empty_state_shares": {"Si": 0.0, "O": 0.46, "Hf": 0.54, "P": 0.0, "Li": 0.0}, "threshold_shift_V": 0.287, "largest_force_left_eV_per_angstrom": 0.046, "dopants": {"Li": {"effective_coordination_number": 2.92, "oxygen_bond_angstrom": 1.963, "share_of_its_oxygens_on_Si": 0.14, "share_of_its_oxygens_on_Hf": 0.57}, "P": {"effective_coordination_number": 3.91, "oxygen_bond_angstrom": 1.536, "share_of_its_oxygens_on_Si": 0.21, "share_of_its_oxygens_on_Hf": 0.67}}, "Si_O_Si_bridges": 44, "oxygens_on_one_Si": 8, "O_O_bonds": 0}, "structure_from_the_learned_potentials": {"cell_angstrom": [10.5, 10.5, 30.0], "elements": "Si O O O O Si Si O O O Si O Si O O Si Si O Si Si O O O O O O O Si O O Si O O O O O O O Si O Si Si O O Si O Si O O O O Si O O O O Si O O O Si O O Si O O Si O O Si Si Si O Hf Hf O O O O O O O O Hf O Hf O O O O O Hf O Hf O Hf O O O O O Hf Hf O O Hf Hf O O O O O Hf Hf O O O O Hf Hf O O O O Hf Hf O O O O Hf Hf O O Hf Hf O Hf Hf O O O Hf O O O O P P P O P Li O O Li P P O O O O O O O O O O", "tags": "000001011011011100101010101100101100001101100101011011011110000110100100221222121111112221212121122121112212111222111122122112111222222112212211111111111111111111111111", "positions_angstrom": [[2.89, 8.423, 6.032], [7.888, 6.806, 6.38], [8.286, 2.009, 7.358], [9.665, 8.575, 5.884], [4.387, 8.602, 5.456], [10.409, 0.561, 14.722], [6.776, 9.222, 8.913], [4.027, 3.202, 10.191], [0.511, 3.637, 13.556], [8.072, 8.752, 8.049], [10.157, 7.345, 11.98], [10.236, 6.862, 10.418], [1.938, 3.24, 7.098], [7.264, 0.128, 9.545], [7.333, 8.937, 14.416], [9.196, 5.614, 10.15], [1.843, 8.073, 8.573], [3.144, 2.26, 6.619], [7.512, 10.35, 13.728], [1.388, 6.0, 6.573], [9.037, 1.54, 11.051], [4.971, 0.527, 5.866], [0.861, 8.327, 12.4], [1.742, 9.541, 5.674], [7.766, 5.942, 10.838], [8.966, 5.626, 8.568], [9.882, 4.333, 10.946], [0.44, 3.487, 15.197], [0.643, 9.047, 8.031], [0.4, 2.81, 6.794], [0.025, 1.246, 10.431], [2.182, 4.626, 6.336], [2.141, 5.509, 14.803], [2.742, 0.854, 16.872], [7.006, 9.18, 5.621], [5.868, 2.868, 6.311], [1.496, 6.551, 8.105], [10.315, 5.756, 6.276], [1.595, 9.276, 11.327], [6.586, 8.214, 10.197], [8.16, 8.385, 6.455], [7.5, 0.974, 10.895], [7.204, 0.0, 12.152], [10.125, 0.452, 6.404], [8.85, 5.644, 6.944], [1.367, 2.113, 10.783], [0.329, 9.528, 6.494], [2.195, 8.391, 10.11], [4.987, 1.571, 8.37], [1.16, 0.501, 13.689], [10.473, 5.992, 12.824], [9.874, 1.693, 7.375], [0.43, 10.242, 10.815], [6.351, 2.128, 10.771], [2.157, 7.042, 5.596], [6.322, 7.126, 12.727], [7.264, 7.371, 11.464], [1.924, 4.472, 11.368], [8.683, 8.014, 12.086], [5.635, 9.435, 7.786], [4.702, 1.822, 6.777], [6.578, 3.609, 8.672], [3.113, 8.473, 7.648], [0.484, 4.575, 12.193], [9.054, 0.286, 13.947], [1.97, 3.516, 8.683], [2.369, 3.324, 10.26], [10.328, 1.296, 8.86], [8.047, 4.34, 6.48], [5.455, 2.667, 9.522], [7.188, 3.207, 7.202], [5.518, 9.542, 6.173], [3.477, 2.121, 22.716], [10.476, 0.651, 24.109], [10.406, 9.097, 20.228], [6.973, 2.121, 22.721], [5.222, 4.608, 24.486], [5.228, 7.049, 24.537], [6.514, 1.289, 19.695], [5.229, 9.858, 24.482], [10.288, 4.49, 19.08], [6.893, 9.362, 18.694], [8.534, 8.554, 20.855], [3.185, 6.703, 18.233], [5.339, 8.457, 16.081], [0.795, 5.375, 20.5], [10.474, 4.649, 22.529], [10.471, 7.372, 22.724], [10.482, 9.9, 22.525], [0.964, 2.087, 18.07], [1.729, 9.855, 24.48], [3.554, 9.699, 20.33], [3.474, 4.649, 22.53], [3.353, 3.078, 20.06], [10.475, 2.123, 22.723], [6.861, 7.941, 19.862], [2.714, 5.443, 19.806], [3.475, 7.37, 22.726], [8.723, 4.608, 24.485], [10.453, 7.017, 19.875], [6.979, 7.368, 22.718], [3.804, 9.54, 16.411], [7.292, 0.73, 17.892], [1.819, 8.835, 20.84], [1.729, 1.797, 24.533], [3.478, 0.651, 24.107], [6.229, 7.327, 14.756], [8.721, 7.053, 24.544], [4.388, 6.535, 14.443], [6.771, 6.02, 16.393], [8.74, 3.196, 20.916], [3.481, 9.895, 22.526], [6.975, 5.902, 24.113], [8.723, 3.238, 23.011], [1.342, 6.382, 17.734], [5.169, 3.401, 20.802], [0.344, 9.292, 18.234], [0.308, 9.824, 15.77], [6.974, 0.653, 24.112], [8.724, 8.488, 23.009], [5.532, 6.64, 18.642], [1.722, 4.605, 24.485], [8.729, 9.861, 24.477], [8.455, 2.359, 18.52], [10.118, 2.342, 19.582], [1.724, 8.486, 23.009], [9.718, 0.483, 20.103], [5.201, 8.576, 20.837], [5.47, 0.529, 16.687], [5.223, 1.801, 24.539], [5.224, 3.24, 23.011], [5.228, 8.486, 23.01], [1.719, 7.047, 24.539], [6.976, 9.898, 22.528], [10.47, 5.901, 24.114], [7.011, 3.155, 19.925], [1.469, 3.243, 20.81], [1.726, 3.239, 23.009], [3.472, 5.9, 24.116], [9.577, 7.789, 16.71], [8.723, 1.801, 24.538], [6.976, 4.646, 22.53], [10.026, 5.918, 17.572], [7.923, 6.374, 18.607], [3.383, 10.116, 14.505], [3.247, 3.055, 18.055], [3.837, 5.62, 16.713], [5.918, 1.656, 15.624], [9.988, 9.234, 16.965], [2.237, 2.228, 17.223], [1.938, 3.081, 15.925], [2.717, 0.451, 13.406], [3.471, 3.272, 14.352], [3.355, 1.095, 20.03], [10.169, 4.597, 16.089], [7.655, 0.252, 20.954], [3.225, 6.308, 15.416], [6.632, 5.8, 17.891], [7.178, 2.122, 16.358], [3.24, 1.809, 13.193], [4.886, 2.665, 15.341], [2.798, 10.077, 12.09], [2.809, 7.71, 16.071], [3.496, 8.784, 18.474], [8.812, 10.195, 17.07], [6.479, 4.345, 18.325], [6.397, 0.911, 14.338], [10.259, 2.005, 15.405]]}, "structure_after_r2SCAN": {"cell_angstrom": [10.5, 10.5, 30.0], "elements": "Si O O O O Si Si O O O Si O Si O O Si Si O Si Si O O O O O O O Si O O Si O O O O O O O Si O Si Si O O Si O Si O O O O Si O O O O Si O O O Si O O Si O O Si O O Si Si Si O Hf Hf O O O O O O O O Hf O Hf O O O O O Hf O Hf O Hf O O O O O Hf Hf O O Hf Hf O O O O O Hf Hf O O O O Hf Hf O O O O Hf Hf O O O O Hf Hf O O Hf Hf O Hf Hf O O O Hf O O O O P P P O P Li O O Li P P O O O O O O O O O O", "tags": "000001011011011100101010101100101100001101100101011011011110000110100100221222121111112221212121122121112212111222111122122112111222222112212211111111111111111111111111", "positions_angstrom": [[2.89, 8.423, 6.032], [7.888, 6.806, 6.38], [8.286, 2.009, 7.358], [9.665, 8.575, 5.884], [4.387, 8.602, 5.456], [10.364, 0.758, 14.538], [6.776, 9.222, 8.913], [4.023, 3.227, 10.172], [0.493, 3.71, 13.438], [8.072, 8.752, 8.049], [10.183, 7.432, 11.948], [10.25, 6.945, 10.385], [1.938, 3.24, 7.098], [7.272, 0.154, 9.484], [7.285, 9.158, 14.396], [9.22, 5.684, 10.127], [1.843, 8.073, 8.573], [3.144, 2.26, 6.619], [7.456, 10.527, 13.624], [1.388, 6.0, 6.573], [9.004, 1.602, 11.017], [4.971, 0.527, 5.866], [0.899, 8.396, 12.385], [1.742, 9.541, 5.674], [7.81, 6.011, 10.847], [8.966, 5.626, 8.568], [9.908, 4.396, 10.885], [0.383, 3.634, 15.059], [0.643, 9.047, 8.031], [0.4, 2.81, 6.794], [-0.001, 1.289, 10.425], [2.182, 4.626, 6.336], [2.124, 5.727, 14.538], [2.683, 1.096, 16.717], [7.006, 9.18, 5.621], [5.868, 2.868, 6.311], [1.496, 6.551, 8.105], [10.315, 5.756, 6.276], [1.585, 9.344, 11.278], [6.583, 8.246, 10.201], [8.16, 8.385, 6.455], [7.484, 1.008, 10.823], [7.159, 0.009, 12.051], [10.125, 0.452, 6.404], [8.85, 5.644, 6.944], [1.331, 2.167, 10.784], [0.329, 9.528, 6.494], [2.2, 8.428, 10.101], [4.987, 1.571, 8.37], [1.11, 0.737, 13.501], [10.468, 6.062, 12.763], [9.874, 1.693, 7.375], [0.379, 10.275, 10.803], [6.322, 2.141, 10.755], [2.157, 7.042, 5.596], [6.375, 7.211, 12.708], [7.31, 7.445, 11.447], [1.949, 4.542, 11.317], [8.716, 8.11, 12.065], [5.635, 9.435, 7.786], [4.702, 1.822, 6.777], [6.578, 3.609, 8.672], [3.113, 8.473, 7.648], [0.5, 4.665, 12.106], [8.986, 0.522, 13.798], [1.97, 3.516, 8.683], [2.371, 3.349, 10.249], [10.328, 1.296, 8.86], [8.047, 4.34, 6.48], [5.442, 2.683, 9.503], [7.188, 3.207, 7.202], [5.518, 9.542, 6.173], [3.386, 2.444, 22.453], [10.386, 0.974, 23.846], [10.322, 9.359, 19.966], [6.882, 2.444, 22.457], [5.131, 4.931, 24.223], [5.137, 7.372, 24.274], [6.448, 1.529, 19.442], [5.138, 10.181, 24.219], [10.182, 4.762, 18.844], [6.862, 9.617, 18.45], [8.446, 8.849, 20.607], [3.099, 6.96, 17.964], [5.244, 8.66, 15.998], [0.707, 5.656, 20.238], [10.383, 4.972, 22.266], [10.38, 7.695, 22.46], [10.391, 10.223, 22.262], [0.956, 2.398, 17.913], [1.638, 10.178, 24.217], [3.46, 10.004, 20.075], [3.383, 4.972, 22.267], [3.271, 3.388, 19.831], [10.384, 2.446, 22.46], [6.77, 8.22, 19.635], [2.638, 5.69, 19.539], [3.384, 7.693, 22.463], [8.632, 4.931, 24.221], [10.364, 7.296, 19.643], [6.888, 7.691, 22.454], [3.723, 9.781, 16.23], [7.25, 0.994, 17.645], [1.728, 9.146, 20.593], [1.638, 2.12, 24.269], [3.387, 0.974, 23.844], [6.178, 7.542, 14.68], [8.63, 7.376, 24.28], [4.322, 6.867, 14.218], [6.749, 6.224, 16.233], [8.669, 3.482, 20.67], [3.39, 10.218, 22.262], [6.884, 6.225, 23.85], [8.632, 3.561, 22.748], [1.232, 6.621, 17.512], [5.09, 3.669, 20.565], [0.265, 9.526, 17.986], [0.259, 9.975, 15.524], [6.883, 0.976, 23.848], [8.634, 8.811, 22.745], [5.439, 6.899, 18.426], [1.632, 4.928, 24.222], [8.638, 10.184, 24.213], [8.386, 2.648, 18.28], [10.038, 2.611, 19.351], [1.633, 8.809, 22.745], [9.588, 0.74, 19.805], [5.114, 8.9, 20.583], [5.403, 0.768, 16.469], [5.132, 2.124, 24.276], [5.133, 3.563, 22.748], [5.137, 8.809, 22.746], [1.628, 7.37, 24.275], [6.885, 10.221, 22.265], [10.379, 6.224, 23.851], [6.934, 3.387, 19.708], [1.374, 3.539, 20.572], [1.635, 3.562, 22.746], [3.381, 6.223, 23.853], [9.453, 8.016, 16.494], [8.632, 2.124, 24.275], [6.885, 4.969, 22.266], [9.929, 6.137, 17.318], [7.835, 6.619, 18.452], [3.328, 10.374, 14.342], [3.258, 3.319, 17.832], [3.771, 5.879, 16.463], [5.835, 1.896, 15.402], [9.905, 9.453, 16.721], [2.22, 2.486, 17.045], [1.902, 3.319, 15.748], [2.668, 0.678, 13.219], [3.401, 3.544, 14.098], [3.276, 1.398, 19.792], [10.099, 4.783, 15.879], [7.609, 0.46, 20.641], [3.16, 6.571, 15.164], [6.555, 6.044, 17.73], [7.091, 2.388, 16.126], [3.196, 2.028, 12.981], [4.796, 2.891, 15.113], [2.769, 10.245, 11.955], [2.699, 7.947, 15.847], [3.38, 9.041, 18.252], [8.762, 10.452, 16.806], [6.373, 4.595, 18.15], [6.33, 1.129, 14.136], [10.233, 2.153, 15.324]]}, "run_times": ["melt and quench of 2 cells with the learned potential PET-MAD, 64 runs (168 atoms): 2,181 to 4,657 s each on 4 vCPUs (AMD EPYC, Intel Xeon).", "r²SCAN relaxation, 128 runs (168 atoms): 106 to 568 s each on 16 vCPUs (AMD EPYC, Intel Xeon).", "HSE06 single point, 4 runs (168 atoms): 390 to 736 s each on 16 vCPUs (AMD EPYC, Intel Xeon)."]}